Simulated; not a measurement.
{"material": "amorphous B₀.₇Dy₀.₃O₁.₅ on 4H-SiC", "family": "amorphous insulators on GaN and silicon carbide", "design": {"channel": "4H-SiC", "host": "B", "guest": "Dy", "share": 0.3, "nitrogen": 0}, "what": "one periodic stack of amorphous B₀.₇Dy₀.₃O₁.₅ and 4H-SiC(0001), with two interfaces", "formula": "Dy13B31C120H24O78Si120", "method": "Quenched from the melt with the learned potential PET-MAD, and partly relaxed in r²SCAN (our DFT code) with the channel's inner planes held. The barriers use this stack's line-up, HSE06 edges for the channel, and dielectric-dependent PBE0 edges for the vibrating glass. The channel is two mirrored halves, whose backs are capped with hydrogen and face each other across a gap.", "check_against_measurements": {"summary": "Barriers for holes were compared with 18 photoemission values from three groups, mostly of simple oxides on GaN. A change of insulator within one group's values was 0.63 eV off, against 1.03 eV for predicting no change, but among the metal oxides alone it was hardly better than predicting no change. Barriers for electrons failed the same check (1.6 eV off, no better than no change), and oxynitrides, the interface's own dipole and the other properties are unchecked.", "properties": {"barrier for holes": {"bar": "missed, with an error in a change of 0.63 eV, where 0.5 was allowed and predicting no change gives 1.03", "least_change_taken_as_resolved": "0.65 eV"}}, "failed": {"barrier for electrons": "an error in a change of 1.63 eV, against a bar of 0.50 and 1.60 for predicting no change"}}, "known_limit": "Against 12 measured cases on GaN and SiC, ten of this method's conduction edges were within about 0.8 eV, as often high as low. MgO's was about 3 eV too low, and that of an oxide of Al and Ti 1.5 eV too high. So a change in the barrier for electrons between insulators was no better than predicting none. Where our DFT code holds a lanthanide's 4f shell in the core, it uses pslibrary's PAW files with an added f projector. That projector was set by agreement with VASP, so a repeat in VASP isn't wholly independent.", "caveats": ["The learned potential treated Dy as Y. DFT has Dy with its 4f shell in the core, so the edges leave out any 4f levels.", "By our own rule, a cell is partly crystallised if its cations' strongest Bragg peak is over half a perfect crystal's. Glassy ones have 0.15 to 0.4 of it, and some lie between.", "The hybrid's gaps of these glasses can miss those of real films by about 2 eV either way. Silica's is 9.9 eV against a measured 8.9 (Afanas'ev and Stesmans, 2000), and MgO's barriers on GaN are 2.3 eV for holes and 0.1 for electrons, against a measured 1.2 and 2.8 (Supardan and colleagues, 2019)."], "quench_ps": 13.8, "partly_crystallised": false, "strongest_bragg_peak_of_the_cations": 0.166, "barriers_ev": {"electrons": 2.312, "holes": 2.628}, "r2scan_gap_at_one_k_point_ev": 2.969, "largest_force_left_ev_angstrom": 0.122, "structure_from_learned_potential": {"lattice_angstrom": [[9.228, 5.328, 0.0], [-9.228, 5.328, 0.0], [0.0, 0.0, 45.147]], "sites_fractional": [["Si", 0.0083, 0.5043, 0.6076], ["Si", 0.164, 0.8256, 0.6091], ["Si", 0.9997, 0.9981, 0.6087], ["Si", 0.1672, 0.3313, 0.6056], ["Si", 0.3315, 0.6687, 0.6067], ["Si", 0.3285, 0.1703, 0.6087], ["Si", 0.5074, 0.5056, 0.6068], ["Si", 0.6653, 0.8308, 0.6047], ["Si", 0.5032, 0.9976, 0.6094], ["Si", 0.6665, 0.3315, 0.6057], ["Si", 0.8325, 0.6685, 0.6051], ["Si", 0.8302, 0.1731, 0.6076], ["C", 0.168, 0.6675, 0.5917], ["C", 0.3327, 0.0005, 0.5969], ["C", 0.1644, 0.1642, 0.5924], ["C", 0.3362, 0.5016, 0.5941], ["C", 0.499, 0.8322, 0.5927], ["C", 0.4995, 0.3338, 0.5941], ["C", 0.668, 0.6674, 0.5905], ["C", 0.8331, 0.0037, 0.5948], ["C", 0.664, 0.1656, 0.5924], ["C", 0.8361, 0.5002, 0.594], ["C", 0.002, 0.8331, 0.5935], ["C", 0.0008, 0.3345, 0.5936], ["Si", 0.1667, 0.667, 0.5509], ["Si", 0.3329, 1.0, 0.5528], ["Si", 0.1661, 0.1655, 0.5512], ["Si", 0.3342, 0.5007, 0.5515], ["Si", 0.4994, 0.8332, 0.5512], ["Si", 0.4995, 0.3331, 0.5515], ["Si", 0.6666, 0.6666, 0.55], ["Si", 0.8337, 0.0013, 0.5519], ["Si", 0.6658, 0.1658, 0.5511], ["Si", 0.8344, 0.5002, 0.5515], ["Si", 0.001, 0.8336, 0.5516], ["Si", 0.9999, 0.3335, 0.5514], ["C", 0.1667, 0.5, 0.5374], ["C", 0.3333, 0.8333, 0.5374], ["C", 0.1667, 1.0, 0.5374], ["C", 0.3333, 0.3333, 0.5374], ["C", 0.5, 0.6667, 0.5374], ["C", 0.5, 0.1667, 0.5374], ["C", 0.6667, 0.5, 0.5374], ["C", 0.8333, 0.8333, 0.5374], ["C", 0.6667, 1.0, 0.5374], ["C", 0.8333, 0.3333, 0.5374], ["C", 0.0, 0.6667, 0.5374], ["C", 0.0, 0.1667, 0.5374], ["Si", 0.1667, 0.5, 0.4955], ["Si", 0.3333, 0.8333, 0.4955], ["Si", 0.1667, 1.0, 0.4955], ["Si", 0.3333, 0.3333, 0.4955], ["Si", 0.5, 0.6667, 0.4955], ["Si", 0.5, 0.1667, 0.4955], ["Si", 0.6667, 0.5, 0.4955], ["Si", 0.8333, 0.8333, 0.4955], ["Si", 0.6667, 1.0, 0.4955], ["Si", 0.8333, 0.3333, 0.4955], ["Si", 0.0, 0.6667, 0.4955], ["Si", 0.0, 0.1667, 0.4955], ["C", 0.1667, 0.6667, 0.4815], ["C", 0.3333, 0.0, 0.4815], ["C", 0.1667, 0.1667, 0.4815], ["C", 0.3333, 0.5, 0.4815], ["C", 0.5, 0.8333, 0.4815], ["C", 0.5, 0.3333, 0.4815], ["C", 0.6667, 0.6667, 0.4815], ["C", 0.8333, 0.0, 0.4815], ["C", 0.6667, 0.1667, 0.4815], ["C", 0.8333, 0.5, 0.4815], ["C", 0.0, 0.8333, 0.4815], ["C", 0.0, 0.3333, 0.4815], ["Si", 0.1667, 0.6667, 0.4397], ["Si", 0.3333, 0.0, 0.4397], ["Si", 0.1667, 0.1667, 0.4397], ["Si", 0.3333, 0.5, 0.4397], ["Si", 0.5, 0.8333, 0.4397], ["Si", 0.5, 0.3333, 0.4397], ["Si", 0.6667, 0.6667, 0.4397], ["Si", 0.8333, 0.0, 0.4397], ["Si", 0.6667, 0.1667, 0.4397], ["Si", 0.8333, 0.5, 0.4397], ["Si", 0.0, 0.8333, 0.4397], ["Si", 0.0, 0.3333, 0.4397], ["C", 1.0, 0.5, 0.4259], ["C", 0.1667, 0.8333, 0.4259], ["C", 0.0, 0.0, 0.4259], ["C", 0.1667, 0.3333, 0.4259], ["C", 0.3333, 0.6667, 0.4259], ["C", 0.3333, 0.1667, 0.4259], ["C", 0.5, 0.5, 0.4259], ["C", 0.6667, 0.8333, 0.4259], ["C", 0.5, 1.0, 0.4259], ["C", 0.6667, 0.3333, 0.4259], ["C", 0.8333, 0.6667, 0.4259], ["C", 0.8333, 0.1667, 0.4259], ["Si", 1.0, 0.5, 0.3839], ["Si", 0.1667, 0.8333, 0.3839], ["Si", 0.0, 0.0, 0.3839], ["Si", 0.1667, 0.3333, 0.3839], ["Si", 0.3333, 0.6667, 0.3839], ["Si", 0.3333, 0.1667, 0.3839], ["Si", 0.5, 0.5, 0.3839], ["Si", 0.6667, 0.8333, 0.3839], ["Si", 0.5, 1.0, 0.3839], ["Si", 0.6667, 0.3333, 0.3839], ["Si", 0.8333, 0.6667, 0.3839], ["Si", 0.8333, 0.1667, 0.3839], ["C", 0.1667, 0.6667, 0.37], ["C", 0.3333, 0.0, 0.37], ["C", 0.1667, 0.1667, 0.37], ["C", 0.3333, 0.5, 0.37], ["C", 0.5, 0.8333, 0.37], ["C", 0.5, 0.3333, 0.37], ["C", 0.6667, 0.6667, 0.37], ["C", 0.8333, 0.0, 0.37], ["C", 0.6667, 0.1667, 0.37], ["C", 0.8333, 0.5, 0.37], ["C", 0.0, 0.8333, 0.37], ["C", 0.0, 0.3333, 0.37], ["H", 0.1667, 0.6667, 0.3463], ["H", 0.3333, 0.0, 0.3463], ["H", 0.1667, 0.1667, 0.3463], ["H", 0.3333, 0.5, 0.3463], ["H", 0.5, 0.8333, 0.3463], ["H", 0.5, 0.3333, 0.3463], ["H", 0.6667, 0.6667, 0.3463], ["H", 0.8333, 0.0, 0.3463], ["H", 0.6667, 0.1667, 0.3463], ["H", 0.8333, 0.5, 0.3463], ["H", 0.0, 0.8333, 0.3463], ["H", 0.0, 0.3333, 0.3463], ["Si", 0.0073, 0.5049, 0.9995], ["Si", 0.159, 0.8348, 0.9996], ["Si", 0.9961, 0.0024, 0.9992], ["Si", 0.1617, 0.33, 0.0011], ["Si", 0.3296, 0.6678, 0.9997], ["Si", 0.3361, 0.175, 1.0], ["Si", 0.5002, 0.4992, 0.0004], ["Si", 0.6669, 0.8364, 0.9983], ["Si", 0.506, 0.0085, 0.9988], ["Si", 0.6692, 0.3315, 0.0002], ["Si", 0.8376, 0.671, 0.0007], ["Si", 0.8284, 0.1695, 0.003], ["C", 0.1676, 0.6722, 0.0143], ["C", 0.3326, 0.0028, 0.0111], ["C", 0.1662, 0.1668, 0.014], ["C", 0.3321, 0.5002, 0.0132], ["C", 0.4986, 0.8349, 0.0121], ["C", 0.5036, 0.3365, 0.0143], ["C", 0.6663, 0.6678, 0.0125], ["C", 0.8305, 0.0013, 0.0143], ["C", 0.6644, 0.1682, 0.0167], ["C", 0.8367, 0.5018, 0.0127], ["C", 0.9984, 0.8378, 0.015], ["C", 0.9997, 0.3358, 0.0146], ["Si", 0.1668, 0.6679, 0.0558], ["Si", 0.3332, 0.0005, 0.0548], ["Si", 0.1664, 0.1663, 0.0558], ["Si", 0.3331, 0.5, 0.0556], ["Si", 0.5, 0.834, 0.0549], ["Si", 0.5008, 0.3338, 0.056], ["Si", 0.6666, 0.667, 0.0553], ["Si", 0.8325, 0.9996, 0.0558], ["Si", 0.6658, 0.1666, 0.0569], ["Si", 0.8342, 0.5001, 0.0553], ["Si", 0.9999, 0.8344, 0.0561], ["Si", 1.0, 0.3341, 0.0562], ["C", 0.1667, 0.5, 0.0696], ["C", 0.3333, 0.8333, 0.0696], ["C", 0.1667, 1.0, 0.0696], ["C", 0.3333, 0.3333, 0.0696], ["C", 0.5, 0.6667, 0.0696], ["C", 0.5, 0.1667, 0.0696], ["C", 0.6667, 0.5, 0.0696], ["C", 0.8333, 0.8333, 0.0696], ["C", 0.6667, 1.0, 0.0696], ["C", 0.8333, 0.3333, 0.0696], ["C", 0.0, 0.6667, 0.0696], ["C", 0.0, 0.1667, 0.0696], ["Si", 0.1667, 0.5, 0.1115], ["Si", 0.3333, 0.8333, 0.1115], ["Si", 0.1667, 1.0, 0.1115], ["Si", 0.3333, 0.3333, 0.1115], ["Si", 0.5, 0.6667, 0.1115], ["Si", 0.5, 0.1667, 0.1115], ["Si", 0.6667, 0.5, 0.1115], ["Si", 0.8333, 0.8333, 0.1115], ["Si", 0.6667, 1.0, 0.1115], ["Si", 0.8333, 0.3333, 0.1115], ["Si", 0.0, 0.6667, 0.1115], ["Si", 0.0, 0.1667, 0.1115], ["C", 0.1667, 0.6667, 0.1255], ["C", 0.3333, 0.0, 0.1255], ["C", 0.1667, 0.1667, 0.1255], ["C", 0.3333, 0.5, 0.1255], ["C", 0.5, 0.8333, 0.1255], ["C", 0.5, 0.3333, 0.1255], ["C", 0.6667, 0.6667, 0.1255], ["C", 0.8333, 0.0, 0.1255], ["C", 0.6667, 0.1667, 0.1255], ["C", 0.8333, 0.5, 0.1255], ["C", 0.0, 0.8333, 0.1255], ["C", 0.0, 0.3333, 0.1255], ["Si", 0.1667, 0.6667, 0.1673], ["Si", 0.3333, 0.0, 0.1673], ["Si", 0.1667, 0.1667, 0.1673], ["Si", 0.3333, 0.5, 0.1673], ["Si", 0.5, 0.8333, 0.1673], ["Si", 0.5, 0.3333, 0.1673], ["Si", 0.6667, 0.6667, 0.1673], ["Si", 0.8333, 0.0, 0.1673], ["Si", 0.6667, 0.1667, 0.1673], ["Si", 0.8333, 0.5, 0.1673], ["Si", 0.0, 0.8333, 0.1673], ["Si", 0.0, 0.3333, 0.1673], ["C", 1.0, 0.5, 0.1811], ["C", 0.1667, 0.8333, 0.1811], ["C", 0.0, 0.0, 0.1811], ["C", 0.1667, 0.3333, 0.1811], ["C", 0.3333, 0.6667, 0.1811], ["C", 0.3333, 0.1667, 0.1811], ["C", 0.5, 0.5, 0.1811], ["C", 0.6667, 0.8333, 0.1811], ["C", 0.5, 1.0, 0.1811], ["C", 0.6667, 0.3333, 0.1811], ["C", 0.8333, 0.6667, 0.1811], ["C", 0.8333, 0.1667, 0.1811], ["Si", 1.0, 0.5, 0.2231], ["Si", 0.1667, 0.8333, 0.2231], ["Si", 0.0, 0.0, 0.2231], ["Si", 0.1667, 0.3333, 0.2231], ["Si", 0.3333, 0.6667, 0.2231], ["Si", 0.3333, 0.1667, 0.2231], ["Si", 0.5, 0.5, 0.2231], ["Si", 0.6667, 0.8333, 0.2231], ["Si", 0.5, 1.0, 0.2231], ["Si", 0.6667, 0.3333, 0.2231], ["Si", 0.8333, 0.6667, 0.2231], ["Si", 0.8333, 0.1667, 0.2231], ["C", 0.1667, 0.6667, 0.2371], ["C", 0.3333, 0.0, 0.2371], ["C", 0.1667, 0.1667, 0.2371], ["C", 0.3333, 0.5, 0.2371], ["C", 0.5, 0.8333, 0.2371], ["C", 0.5, 0.3333, 0.2371], ["C", 0.6667, 0.6667, 0.2371], ["C", 0.8333, 0.0, 0.2371], ["C", 0.6667, 0.1667, 0.2371], ["C", 0.8333, 0.5, 0.2371], ["C", 0.0, 0.8333, 0.2371], ["C", 0.0, 0.3333, 0.2371], ["H", 0.1667, 0.6667, 0.2608], ["H", 0.3333, 0.0, 0.2608], ["H", 0.1667, 0.1667, 0.2608], ["H", 0.3333, 0.5, 0.2608], ["H", 0.5, 0.8333, 0.2608], ["H", 0.5, 0.3333, 0.2608], ["H", 0.6667, 0.6667, 0.2608], ["H", 0.8333, 0.0, 0.2608], ["H", 0.6667, 0.1667, 0.2608], ["H", 0.8333, 0.5, 0.2608], ["H", 0.0, 0.8333, 0.2608], ["H", 0.0, 0.3333, 0.2608], ["O", 0.3057, 0.3441, 0.9266], ["O", 0.5908, 0.0458, 0.8292], ["O", 0.1149, 0.4669, 0.8398], ["B", 0.8671, 0.0665, 0.7034], ["B", 0.2274, 0.8439, 0.8229], ["B", 0.4986, 0.6039, 0.8567], ["O", 0.7858, 0.3165, 0.7485], ["O", 0.7206, 0.0166, 0.7034], ["B", 0.8496, 0.6391, 0.7287], ["O", 0.1721, 0.3192, 0.6416], ["O", 0.3078, 0.3819, 0.8015], ["O", 0.2191, 0.2904, 0.8479], ["B", 0.4023, 0.298, 0.7251], ["B", 0.4113, 0.9703, 0.7825], ["O", 0.9046, 0.0571, 0.8288], ["O", 0.3088, 0.6504, 0.963], ["O", 0.9628, 0.2191, 0.6994], ["B", 0.634, 0.1704, 0.8437], ["Dy", 0.7052, 0.503, 0.8596], ["O", 0.3478, 0.2157, 0.9641], ["O", 0.9437, 0.777, 0.733], ["O", 0.9845, 0.7908, 0.9204], ["O", 0.0555, 0.2313, 0.9158], ["O", 0.6686, 0.8368, 0.9621], ["B", 0.4463, 0.5658, 0.7299], ["O", 0.3991, 0.6445, 0.7083], ["O", 0.228, 0.8722, 0.7399], ["B", 0.699, 0.2449, 0.8974], ["B", 0.8085, 0.7127, 0.8033], ["B", 0.6754, 0.6789, 0.6525], ["O", 0.5456, 0.5321, 0.643], ["O", 0.0039, 0.9904, 0.6441], ["O", 0.4079, 0.9353, 0.7029], ["Dy", 0.8437, 0.045, 0.9342], ["O", 0.144, 0.3161, 0.9651], ["O", 0.8065, 0.1746, 0.9672], ["B", 0.2234, 0.2429, 0.6572], ["B", 0.1706, 0.6556, 0.6552], ["B", 0.3351, 0.374, 0.8315], ["O", 0.9104, 0.8408, 0.8168], ["O", 0.6719, 0.3066, 0.9646], ["O", 0.8557, 0.315, 0.7984], ["B", 0.948, 0.9817, 0.8101], ["Dy", 0.6655, 0.3585, 0.7871], ["B", 0.8717, 0.7265, 0.9009], ["O", 0.2067, 0.638, 0.7376], ["O", 0.5367, 0.4791, 0.7781], ["O", 0.315, 0.1996, 0.6448], ["O", 0.8601, 0.6865, 0.9646], ["O", 0.9333, 0.99, 0.7088], ["O", 0.8628, 0.5746, 0.7024], ["O", 0.4992, 0.2565, 0.7141], ["O", 0.6971, 0.3676, 0.8953], ["Dy", 0.6998, 0.9531, 0.8536], ["Dy", 0.6282, 0.4512, 0.6857], ["O", 0.5869, 0.6636, 0.7395], ["O", 0.1764, 0.5472, 0.9192], ["B", 0.2744, 0.7756, 0.7493], ["O", 0.7483, 0.2871, 0.6874], ["O", 0.7271, 0.6468, 0.9051], ["O", 0.1919, 0.2336, 0.6868], ["O", 0.2952, 0.217, 0.7437], ["Dy", 0.5648, 0.6966, 0.9229], ["Dy", 0.1845, 0.4189, 0.8834], ["O", 0.8194, 0.2057, 0.6435], ["B", 0.6716, 0.1793, 0.9538], ["Dy", 0.9592, 0.4322, 0.7123], ["Dy", 0.0541, 0.2756, 0.8055], ["B", 0.884, 0.3135, 0.769], ["O", 0.6731, 0.3248, 0.6427], ["O", 0.0346, 0.0599, 0.787], ["O", 0.3126, 0.6771, 0.643], ["O", 0.1664, 0.4356, 0.7053], ["O", 0.7339, 0.5487, 0.7468], ["O", 0.4178, 0.5928, 0.8812], ["B", 0.65, 0.6169, 0.7603], ["Dy", 0.9661, 0.8321, 0.6794], ["O", 0.9143, 0.7424, 0.8711], ["Dy", 0.529, 0.8357, 0.6778], ["O", 0.5422, 0.0439, 0.9636], ["O", 0.1486, 0.7824, 0.645], ["O", 0.8093, 0.6756, 0.6411], ["O", 0.6983, 0.8994, 0.9012], ["B", 0.112, 0.5909, 0.8371], ["O", 0.1236, 0.8216, 0.9636], ["O", 0.0133, 0.6087, 0.8543], ["O", 0.1473, 0.8636, 0.8451], ["O", 0.6253, 0.2896, 0.835], ["O", 0.7373, 0.7289, 0.7805], ["O", 0.9847, 0.0047, 0.9638], ["O", 0.611, 0.7226, 0.8464], ["O", 0.4864, 0.48, 0.9627], ["B", 0.1138, 0.2964, 0.6967], ["O", 0.2091, 0.7061, 0.82], ["O", 0.178, 0.6486, 0.687], ["O", 0.1909, 0.964, 0.6969], ["O", 0.4442, 0.4379, 0.7141], ["O", 0.6568, 0.7983, 0.6406], ["B", 0.3868, 0.345, 0.951], ["O", 0.0432, 0.5184, 0.9638], ["B", 0.1609, 0.2878, 0.9364], ["B", 0.0305, 0.7455, 0.8568], ["B", 0.2496, 0.5991, 0.7087], ["Dy", 0.0995, 0.0078, 0.7428], ["O", 0.7856, 0.5801, 0.8134], ["B", 0.276, 0.9223, 0.7101], ["Dy", 0.5955, 0.1231, 0.7238], ["O", 0.7015, 0.1736, 0.9229], ["O", 0.316, 0.957, 0.8054], ["O", 0.3479, 0.5038, 0.7557], ["O", 0.0411, 0.5226, 0.6436], ["O", 0.6896, 0.6906, 0.6828], ["O", 0.3848, 0.8372, 0.7696], ["B", 0.1729, 0.5719, 0.9479], ["B", 0.7466, 0.2641, 0.6578], ["O", 0.5263, 0.9881, 0.6442], ["B", 0.3985, 0.4564, 0.7771], ["B", 0.9894, 0.7698, 0.9502], ["O", 0.7022, 0.171, 0.8714], ["O", 0.4733, 0.4683, 0.8436], ["O", 0.5109, 0.1009, 0.7714], ["O", 0.0054, 0.3199, 0.759]]}, "structure_after_r2scan": {"lattice_angstrom": [[9.228, 5.328, 0.0], [-9.228, 5.328, 0.0], [0.0, 0.0, 45.147]], "sites_fractional": [["Si", 0.0073, 0.5025, 0.6076], ["Si", 0.1632, 0.8244, 0.6091], ["Si", 0.9994, 0.997, 0.6086], ["Si", 0.1662, 0.3299, 0.6057], ["Si", 0.3307, 0.6673, 0.6065], ["Si", 0.3283, 0.1692, 0.6086], ["Si", 0.5062, 0.5037, 0.6067], ["Si", 0.6645, 0.8295, 0.6049], ["Si", 0.5029, 0.9968, 0.6094], ["Si", 0.6658, 0.3305, 0.6055], ["Si", 0.8319, 0.6674, 0.605], ["Si", 0.8297, 0.1716, 0.6073], ["C", 0.1671, 0.6662, 0.5917], ["C", 0.3321, 0.9994, 0.5971], ["C", 0.1639, 0.1633, 0.5924], ["C", 0.3352, 0.5004, 0.5942], ["C", 0.4986, 0.8312, 0.5928], ["C", 0.499, 0.3326, 0.594], ["C", 0.6673, 0.6664, 0.5906], ["C", 0.8324, 0.0022, 0.595], ["C", 0.6634, 0.1646, 0.5923], ["C", 0.8354, 0.4993, 0.5941], ["C", 0.0013, 0.8319, 0.5935], ["C", 0.0004, 0.3333, 0.5935], ["Si", 0.1666, 0.6668, 0.5509], ["Si", 0.3328, 0.9997, 0.5528], ["Si", 0.1659, 0.1652, 0.5512], ["Si", 0.3341, 0.5005, 0.5516], ["Si", 0.4993, 0.833, 0.5512], ["Si", 0.4994, 0.3328, 0.5515], ["Si", 0.6664, 0.6664, 0.5501], ["Si", 0.8335, 0.001, 0.5519], ["Si", 0.6656, 0.1656, 0.5511], ["Si", 0.8344, 0.5, 0.5515], ["Si", 0.001, 0.8334, 0.5516], ["Si", 0.9999, 0.3333, 0.5514], ["C", 0.1667, 0.5, 0.5374], ["C", 0.3333, 0.8333, 0.5374], ["C", 0.1667, 1.0, 0.5374], ["C", 0.3333, 0.3333, 0.5374], ["C", 0.5, 0.6667, 0.5374], ["C", 0.5, 0.1667, 0.5374], ["C", 0.6667, 0.5, 0.5374], ["C", 0.8333, 0.8333, 0.5374], ["C", 0.6667, 1.0, 0.5374], ["C", 0.8333, 0.3333, 0.5374], ["C", 0.0, 0.6667, 0.5374], ["C", 0.0, 0.1667, 0.5374], ["Si", 0.1667, 0.5, 0.4955], ["Si", 0.3333, 0.8333, 0.4955], ["Si", 0.1667, 1.0, 0.4955], ["Si", 0.3333, 0.3333, 0.4955], ["Si", 0.5, 0.6667, 0.4955], ["Si", 0.5, 0.1667, 0.4955], ["Si", 0.6667, 0.5, 0.4955], ["Si", 0.8333, 0.8333, 0.4955], ["Si", 0.6667, 1.0, 0.4955], ["Si", 0.8333, 0.3333, 0.4955], ["Si", 0.0, 0.6667, 0.4955], ["Si", 0.0, 0.1667, 0.4955], ["C", 0.1667, 0.6667, 0.4815], ["C", 0.3333, 0.0, 0.4815], ["C", 0.1667, 0.1667, 0.4815], ["C", 0.3333, 0.5, 0.4815], ["C", 0.5, 0.8333, 0.4815], ["C", 0.5, 0.3333, 0.4815], ["C", 0.6667, 0.6667, 0.4815], ["C", 0.8333, 0.0, 0.4815], ["C", 0.6667, 0.1667, 0.4815], ["C", 0.8333, 0.5, 0.4815], ["C", 0.0, 0.8333, 0.4815], ["C", 0.0, 0.3333, 0.4815], ["Si", 0.1667, 0.6667, 0.4397], ["Si", 0.3333, 0.0, 0.4397], ["Si", 0.1667, 0.1667, 0.4397], ["Si", 0.3333, 0.5, 0.4397], ["Si", 0.5, 0.8333, 0.4397], ["Si", 0.5, 0.3333, 0.4397], ["Si", 0.6667, 0.6667, 0.4397], ["Si", 0.8333, 0.0, 0.4397], ["Si", 0.6667, 0.1667, 0.4397], ["Si", 0.8333, 0.5, 0.4397], ["Si", 0.0, 0.8333, 0.4397], ["Si", 0.0, 0.3333, 0.4397], ["C", 1.0, 0.5, 0.4259], ["C", 0.1667, 0.8333, 0.4259], ["C", 0.0, 0.0, 0.4259], ["C", 0.1667, 0.3333, 0.4259], ["C", 0.3333, 0.6667, 0.4259], ["C", 0.3333, 0.1667, 0.4259], ["C", 0.5, 0.5, 0.4259], ["C", 0.6667, 0.8333, 0.4259], ["C", 0.5, 1.0, 0.4259], ["C", 0.6667, 0.3333, 0.4259], ["C", 0.8333, 0.6667, 0.4259], ["C", 0.8333, 0.1667, 0.4259], ["Si", 1.0, 0.5, 0.3839], ["Si", 0.1667, 0.8333, 0.3839], ["Si", 0.0, 0.0, 0.3839], ["Si", 0.1667, 0.3333, 0.3839], ["Si", 0.3333, 0.6667, 0.3839], ["Si", 0.3333, 0.1667, 0.3839], ["Si", 0.5, 0.5, 0.3839], ["Si", 0.6667, 0.8333, 0.3839], ["Si", 0.5, 1.0, 0.3839], ["Si", 0.6667, 0.3333, 0.3839], ["Si", 0.8333, 0.6667, 0.3839], ["Si", 0.8333, 0.1667, 0.3839], ["C", 0.1667, 0.6667, 0.37], ["C", 0.3333, 0.0, 0.37], ["C", 0.1667, 0.1667, 0.37], ["C", 0.3333, 0.5, 0.37], ["C", 0.5, 0.8333, 0.37], ["C", 0.5, 0.3333, 0.37], ["C", 0.6667, 0.6667, 0.37], ["C", 0.8333, 0.0, 0.37], ["C", 0.6667, 0.1667, 0.37], ["C", 0.8333, 0.5, 0.37], ["C", 0.0, 0.8333, 0.37], ["C", 0.0, 0.3333, 0.37], ["H", 0.1667, 0.6667, 0.3463], ["H", 0.3333, 0.0, 0.3463], ["H", 0.1667, 0.1667, 0.3463], ["H", 0.3333, 0.5, 0.3463], ["H", 0.5, 0.8333, 0.3463], ["H", 0.5, 0.3333, 0.3463], ["H", 0.6667, 0.6667, 0.3463], ["H", 0.8333, 0.0, 0.3463], ["H", 0.6667, 0.1667, 0.3463], ["H", 0.8333, 0.5, 0.3463], ["H", 0.0, 0.8333, 0.3463], ["H", 0.0, 0.3333, 0.3463], ["Si", 0.0072, 0.5034, 0.9995], ["Si", 0.1595, 0.8331, 0.9997], ["Si", 0.9968, 0.0007, 0.9992], ["Si", 0.1619, 0.3286, 0.0011], ["Si", 0.3295, 0.6665, 0.9997], ["Si", 0.336, 0.1731, 1.0], ["Si", 0.5001, 0.4977, 0.0004], ["Si", 0.6665, 0.8342, 0.9982], ["Si", 0.5057, 0.0066, 0.9988], ["Si", 0.6694, 0.3301, 0.9999], ["Si", 0.8377, 0.6692, 0.0006], ["Si", 0.8289, 0.1681, 0.0028], ["C", 0.1677, 0.6708, 0.0143], ["C", 0.3327, 0.0015, 0.0111], ["C", 0.1665, 0.1656, 0.014], ["C", 0.3323, 0.4992, 0.013], ["C", 0.4988, 0.8337, 0.012], ["C", 0.504, 0.3353, 0.0141], ["C", 0.6666, 0.6663, 0.0123], ["C", 0.8308, 0.0001, 0.014], ["C", 0.6649, 0.1671, 0.0165], ["C", 0.8364, 0.5003, 0.0126], ["C", 0.9987, 0.8364, 0.015], ["C", 0.9998, 0.3345, 0.0144], ["Si", 0.1667, 0.6676, 0.0558], ["Si", 0.3331, 0.0001, 0.0548], ["Si", 0.1663, 0.1659, 0.0557], ["Si", 0.3331, 0.4997, 0.0555], ["Si", 0.4999, 0.8337, 0.0549], ["Si", 0.501, 0.3336, 0.0558], ["Si", 0.6666, 0.6666, 0.0553], ["Si", 0.8325, 0.9994, 0.0557], ["Si", 0.6659, 0.1665, 0.0567], ["Si", 0.8341, 0.4996, 0.0552], ["Si", 0.9999, 0.8341, 0.056], ["Si", 0.9999, 0.3337, 0.0561], ["C", 0.1667, 0.5, 0.0696], ["C", 0.3333, 0.8333, 0.0696], ["C", 0.1667, 1.0, 0.0696], ["C", 0.3333, 0.3333, 0.0696], ["C", 0.5, 0.6667, 0.0696], ["C", 0.5, 0.1667, 0.0696], ["C", 0.6667, 0.5, 0.0696], ["C", 0.8333, 0.8333, 0.0696], ["C", 0.6667, 1.0, 0.0696], ["C", 0.8333, 0.3333, 0.0696], ["C", 0.0, 0.6667, 0.0696], ["C", 0.0, 0.1667, 0.0696], ["Si", 0.1667, 0.5, 0.1115], ["Si", 0.3333, 0.8333, 0.1115], ["Si", 0.1667, 1.0, 0.1115], ["Si", 0.3333, 0.3333, 0.1115], ["Si", 0.5, 0.6667, 0.1115], ["Si", 0.5, 0.1667, 0.1115], ["Si", 0.6667, 0.5, 0.1115], ["Si", 0.8333, 0.8333, 0.1115], ["Si", 0.6667, 1.0, 0.1115], ["Si", 0.8333, 0.3333, 0.1115], ["Si", 0.0, 0.6667, 0.1115], ["Si", 0.0, 0.1667, 0.1115], ["C", 0.1667, 0.6667, 0.1255], ["C", 0.3333, 0.0, 0.1255], ["C", 0.1667, 0.1667, 0.1255], ["C", 0.3333, 0.5, 0.1255], ["C", 0.5, 0.8333, 0.1255], ["C", 0.5, 0.3333, 0.1255], ["C", 0.6667, 0.6667, 0.1255], ["C", 0.8333, 0.0, 0.1255], ["C", 0.6667, 0.1667, 0.1255], ["C", 0.8333, 0.5, 0.1255], ["C", 0.0, 0.8333, 0.1255], ["C", 0.0, 0.3333, 0.1255], ["Si", 0.1667, 0.6667, 0.1673], ["Si", 0.3333, 0.0, 0.1673], ["Si", 0.1667, 0.1667, 0.1673], ["Si", 0.3333, 0.5, 0.1673], ["Si", 0.5, 0.8333, 0.1673], ["Si", 0.5, 0.3333, 0.1673], ["Si", 0.6667, 0.6667, 0.1673], ["Si", 0.8333, 0.0, 0.1673], ["Si", 0.6667, 0.1667, 0.1673], ["Si", 0.8333, 0.5, 0.1673], ["Si", 0.0, 0.8333, 0.1673], ["Si", 0.0, 0.3333, 0.1673], ["C", 1.0, 0.5, 0.1811], ["C", 0.1667, 0.8333, 0.1811], ["C", 0.0, 0.0, 0.1811], ["C", 0.1667, 0.3333, 0.1811], ["C", 0.3333, 0.6667, 0.1811], ["C", 0.3333, 0.1667, 0.1811], ["C", 0.5, 0.5, 0.1811], ["C", 0.6667, 0.8333, 0.1811], ["C", 0.5, 1.0, 0.1811], ["C", 0.6667, 0.3333, 0.1811], ["C", 0.8333, 0.6667, 0.1811], ["C", 0.8333, 0.1667, 0.1811], ["Si", 1.0, 0.5, 0.2231], ["Si", 0.1667, 0.8333, 0.2231], ["Si", 0.0, 0.0, 0.2231], ["Si", 0.1667, 0.3333, 0.2231], ["Si", 0.3333, 0.6667, 0.2231], ["Si", 0.3333, 0.1667, 0.2231], ["Si", 0.5, 0.5, 0.2231], ["Si", 0.6667, 0.8333, 0.2231], ["Si", 0.5, 1.0, 0.2231], ["Si", 0.6667, 0.3333, 0.2231], ["Si", 0.8333, 0.6667, 0.2231], ["Si", 0.8333, 0.1667, 0.2231], ["C", 0.1667, 0.6667, 0.2371], ["C", 0.3333, 0.0, 0.2371], ["C", 0.1667, 0.1667, 0.2371], ["C", 0.3333, 0.5, 0.2371], ["C", 0.5, 0.8333, 0.2371], ["C", 0.5, 0.3333, 0.2371], ["C", 0.6667, 0.6667, 0.2371], ["C", 0.8333, 0.0, 0.2371], ["C", 0.6667, 0.1667, 0.2371], ["C", 0.8333, 0.5, 0.2371], ["C", 0.0, 0.8333, 0.2371], ["C", 0.0, 0.3333, 0.2371], ["H", 0.1667, 0.6667, 0.2608], ["H", 0.3333, 0.0, 0.2608], ["H", 0.1667, 0.1667, 0.2608], ["H", 0.3333, 0.5, 0.2608], ["H", 0.5, 0.8333, 0.2608], ["H", 0.5, 0.3333, 0.2608], ["H", 0.6667, 0.6667, 0.2608], ["H", 0.8333, 0.0, 0.2608], ["H", 0.6667, 0.1667, 0.2608], ["H", 0.8333, 0.5, 0.2608], ["H", 0.0, 0.8333, 0.2608], ["H", 0.0, 0.3333, 0.2608], ["O", 0.3046, 0.3387, 0.9264], ["O", 0.5934, 0.034, 0.8298], ["O", 0.1135, 0.4589, 0.8396], ["B", 0.8639, 0.0612, 0.7029], ["B", 0.2282, 0.837, 0.8232], ["B", 0.5008, 0.5874, 0.8572], ["O", 0.7887, 0.3106, 0.7483], ["O", 0.7172, 0.0103, 0.7028], ["B", 0.8472, 0.6337, 0.7284], ["O", 0.1699, 0.316, 0.6418], ["O", 0.3043, 0.3694, 0.8015], ["O", 0.2137, 0.2806, 0.848], ["B", 0.4014, 0.2923, 0.7246], ["B", 0.4115, 0.9626, 0.7826], ["O", 0.9033, 0.0429, 0.8287], ["O", 0.3082, 0.6498, 0.963], ["O", 0.9591, 0.2139, 0.699], ["B", 0.6412, 0.1614, 0.8436], ["Dy", 0.7073, 0.4956, 0.8589], ["O", 0.3482, 0.2127, 0.9639], ["O", 0.9393, 0.7717, 0.7331], ["O", 0.9854, 0.7847, 0.9203], ["O", 0.0543, 0.2274, 0.9159], ["O", 0.6677, 0.8323, 0.9618], ["B", 0.4434, 0.5581, 0.7299], ["O", 0.3964, 0.6385, 0.7087], ["O", 0.2247, 0.865, 0.7401], ["B", 0.7051, 0.238, 0.8967], ["B", 0.8085, 0.7008, 0.8029], ["B", 0.6734, 0.675, 0.6526], ["O", 0.5455, 0.5284, 0.643], ["O", 0.0047, 0.9889, 0.644], ["O", 0.4054, 0.9307, 0.7033], ["Dy", 0.8424, 0.0393, 0.9346], ["O", 0.1443, 0.3135, 0.965], ["O", 0.8061, 0.171, 0.9669], ["B", 0.2215, 0.2393, 0.6571], ["B", 0.1688, 0.653, 0.6552], ["B", 0.3301, 0.3603, 0.8316], ["O", 0.9131, 0.8287, 0.8159], ["O", 0.672, 0.3037, 0.9642], ["O", 0.857, 0.3067, 0.7982], ["B", 0.9503, 0.9702, 0.81], ["Dy", 0.6647, 0.3476, 0.7869], ["B", 0.872, 0.7181, 0.9011], ["O", 0.2028, 0.6304, 0.7379], ["O", 0.5332, 0.4664, 0.7777], ["O", 0.3152, 0.1991, 0.6447], ["O", 0.8603, 0.6835, 0.9646], ["O", 0.9309, 0.9852, 0.7083], ["O", 0.8613, 0.5711, 0.7019], ["O", 0.4999, 0.252, 0.7141], ["O", 0.704, 0.3611, 0.894], ["Dy", 0.6996, 0.9353, 0.8535], ["Dy", 0.627, 0.4462, 0.6849], ["O", 0.5837, 0.6546, 0.7399], ["O", 0.1777, 0.5444, 0.9192], ["B", 0.2711, 0.7681, 0.7495], ["O", 0.7454, 0.2826, 0.6872], ["O", 0.7277, 0.6369, 0.9054], ["O", 0.1885, 0.2281, 0.6867], ["O", 0.2936, 0.2107, 0.7431], ["Dy", 0.5678, 0.689, 0.923], ["Dy", 0.1842, 0.4141, 0.8838], ["O", 0.8187, 0.2045, 0.6432], ["B", 0.6703, 0.1753, 0.9537], ["Dy", 0.9561, 0.4274, 0.7113], ["Dy", 0.0505, 0.2635, 0.806], ["B", 0.8858, 0.3051, 0.7689], ["O", 0.6706, 0.3219, 0.6426], ["O", 0.0374, 0.0514, 0.7873], ["O", 0.3121, 0.6774, 0.6429], ["O", 0.1631, 0.43, 0.705], ["O", 0.7317, 0.5407, 0.7464], ["O", 0.4188, 0.582, 0.881], ["B", 0.6463, 0.6059, 0.7605], ["Dy", 0.9634, 0.828, 0.6786], ["O", 0.9149, 0.7352, 0.8712], ["Dy", 0.5226, 0.8305, 0.6771], ["O", 0.5412, 0.0412, 0.9635], ["O", 0.1447, 0.7787, 0.645], ["O", 0.8084, 0.6746, 0.6411], ["O", 0.7001, 0.8904, 0.901], ["B", 0.1107, 0.5831, 0.8369], ["O", 0.124, 0.8187, 0.9636], ["O", 0.0112, 0.6009, 0.8538], ["O", 0.1484, 0.8568, 0.8454], ["O", 0.631, 0.2797, 0.8347], ["O", 0.7325, 0.7168, 0.7811], ["O", 0.9851, 0.001, 0.9637], ["O", 0.6221, 0.7019, 0.848], ["O", 0.4859, 0.4776, 0.9623], ["B", 0.1107, 0.2906, 0.6965], ["O", 0.2096, 0.6991, 0.8202], ["O", 0.1775, 0.6452, 0.6871], ["O", 0.1875, 0.9568, 0.697], ["O", 0.4418, 0.4314, 0.7134], ["O", 0.6535, 0.7945, 0.641], ["B", 0.3862, 0.3415, 0.951], ["O", 0.0432, 0.5163, 0.9636], ["B", 0.16, 0.2837, 0.9365], ["B", 0.0307, 0.7387, 0.8568], ["B", 0.2469, 0.5935, 0.7088], ["Dy", 0.0961, 0.0019, 0.7421], ["O", 0.7874, 0.5682, 0.8125], ["B", 0.2728, 0.916, 0.7105], ["Dy", 0.5953, 0.1176, 0.7235], ["O", 0.6992, 0.1657, 0.9225], ["O", 0.3177, 0.9503, 0.8058], ["O", 0.3448, 0.4933, 0.7556], ["O", 0.0408, 0.5197, 0.6437], ["O", 0.6883, 0.6853, 0.683], ["O", 0.3827, 0.8297, 0.7694], ["B", 0.1731, 0.57, 0.948], ["B", 0.7438, 0.2599, 0.6574], ["O", 0.5268, 0.9873, 0.6442], ["B", 0.3946, 0.4437, 0.7769], ["B", 0.9903, 0.766, 0.9503], ["O", 0.7136, 0.1647, 0.8711], ["O", 0.4695, 0.4514, 0.8435], ["O", 0.5125, 0.0932, 0.7715], ["O", 0.0053, 0.3067, 0.7591]]}, "definitions": "The barrier for holes is the channel's valence edge less the insulator's, and that for electrons is the insulator's conduction edge less the channel's. By our own rule, the glass's valence edge passes over one filled level for every 20 anions, which in oxides usually puts it 0.2 to 0.7 eV under the highest, and with nitrogen can put it further. Its conduction edge passes over up to as many empty levels that are spread over fewer than ten atoms.", "run_times": ["r²SCAN and HSE06 on the channel's crystal in our DFT code (8 atoms): 8 s on 16 vCPUs (Intel Xeon).", "melt, quench and vibrations of the glass with PET-MAD, 6 runs (125 atoms): 1,876 to 4,051 s each on 4 vCPUs (AMD EPYC, Intel Xeon).", "r²SCAN relaxation of the glass in our DFT code, 6 runs (125 atoms): 214 to 1,326 s each on 16 vCPUs (AMD EPYC, Intel Xeon).", "levels of the glass in our DFT code, once with HSE06 and twice with dielectric-dependent PBE0, 6 runs (125 atoms): 291 to 507 s each on 16 vCPUs (AMD EPYC, Intel Xeon).", "melt and quench of the insulator on the channel with PET-MAD, 10 runs (290 atoms): 1,054 to 2,074 s each on 16 vCPUs (AMD EPYC, Intel Xeon).", "r²SCAN relaxation of the stack in our DFT code, 10 runs (386 atoms): 244 to 635 s each on 16 vCPUs (AMD EPYC, Intel Xeon)."]}